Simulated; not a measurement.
{"formula": "Sc4InAlN2", "space_group": "P-6m2", "property": "optical response and colour of a metal", "method": {"name": "r²SCAN", "program": "dft", "known_error": "In our tests on 21 metals, its reflectance near 633 nm missed the measured one by 4 percentage points in the median, but by 19 to 28 in copper, TiN and AuAl₂, and in an earlier test by 38 in VN."}, "notes": ["The spectrum is that of independent particles, without local fields or spin–orbit coupling. The free electrons' damping isn't calculated, but taken as 0.1 eV. The transitions between bands are smeared by 0.1 eV, and their lifetimes, which would smooth peaks and dips, are left out.", "A reflectance is a flat surface's at normal incidence, and the colour is that of its mirror reflection in daylight. They and ε are means over polarisations. The film is free-standing and has that mean ε, and the sunlight is AM1.5G. The sphere is far smaller than the wavelength, and a value for a range is a mean over photon energy.", "The lowest plasmon is taken as the first energy at which ε₁ rises through zero with an ε₂ under 2, or under 5 if that zero is sharp. The strongest peak of energy loss can lie far higher. Over 8 eV ε₁ often grazes zero, so the plasmon can be many eV wide, and another zero could have counted. Its energy hasn't been tested against measurement."], "values": {"unscreened_plasma_energy_of_free_electrons_eV": 4.06, "least_unscreened_plasma_energy_over_polarisations_eV": 1.36, "polarisation_of_plasmon_and_onset": "across c", "lowest_plasmon_eV": 13.12, "interband_onset_eV": null, "reflectance_percent": {"450 nm": 44, "550 nm": 49, "633 nm": 47, "650 nm": 47}, "permittivity_at_633_nm": {"ε1": 3.2, "ε2": 13}, "interband_ε2": {"0.5 eV": 33, "0.75 eV": 30, "1 eV": 13, "1.25 eV": 12, "1.5 eV": 12, "2 eV": 12, "3 eV": 8.3, "5 eV": 7.6}, "colour_CIELAB": {"L*": 75, "a*": -4, "b*": 4, "C*": 5}, "sunlight_absorbed_by_an_opaque_piece_percent": 48, "daylight_through_a_10_nm_film_percent": 33, "width_of_hyperbolic_range_eV": 0.03, "absorption_of_a_small_sphere_in_water_um2_per_um3": {"400 to 700 nm": 22, "700 to 1350 nm": 6.9}, "mean_interband_ε2_from_800_to_2500_nm": 19}, "structure": {"cell": {"a": 3.237, "c": 14.665}, "sites": [["Sc", "2g", 0, 0, 0.3378], ["Sc", "2h", "1/3", "2/3", 0.1724], ["In", "1a", 0, 0, 0], ["Al", "1d", "1/3", "2/3", 0.5], ["N", "2i", "2/3", "1/3", 0.2531]], "relaxed_in": "r²SCAN", "starting_structure": "a calculated one from the Open Quantum Materials Database"}, "ground_state": {"method": "r²SCAN", "program": "dft", "energy_above_hull_meV_per_atom": 100, "magnetic_order": "none"}, "notes_on_the_results": {"notes": ["The free electrons' plasma energy is 4.06 eV (4.9 across c and 1.4 along c). The plasmon is given for light polarised across c, where the crystal conducts best. That polarisation's ε₁ first rises through zero at 2.96 eV, but with an ε₂ of 6.8 that is too damped to count as a plasmon. The lowest zero that is sharp, or has little loss, is the plasmon at 13.12 eV.", "For light polarised across c, the ε₂ of the transitions between bands is already over 1 at 0.3 eV, the lowest energy that is looked at, so no onset is given. A clear window, in which it stays under 1 just above the plasmon, is looked for only where the plasmon lies under 5 eV.", "At 633 nm, by axis, ε is −1.9 + 13i across c and 13 + 12i along c. Depending on the polarisation, it reflects 49% across c and 41% along c, a contrast of 8 points.", "The absorption of a small sphere of it in water has no strong, clear peak between 0.5 and 5 eV, but rises to 51 μm² per μm³ by 5 eV. The sphere's plasmon needs ε₁ near −3.5 and a small ε₂.", "From 0.60 eV to 2.75 eV, ε₁ is negative for one polarisation and positive for another, and that is the widest of several such stretches. But to count as hyperbolic it has to be larger in size than ε₂ in both, and no such range is 0.05 eV wide. Within that stretch it comes nearest at 1.04 eV, where ε is −19 + 18i across c and 7.7 + 7.0i along c."]}, "run_times": {"this_property": ["r²SCAN single point with independent-particle optics (8 atoms, 507 k-points, 98 bands, k·p interpolation between the k-points): 65 s on 4 vCPUs (Intel Xeon)."]}}